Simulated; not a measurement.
{"formula": "Rb2TlScBr6", "space_group": "R-3", "property": "relaxed structure and formation energy", "method": {"name": "r²SCAN+rVV10", "program": "our DFT code"}, "notes": ["A learned potential took the relaxation's first steps, and DFT finished it. No distortion of lower symmetry was looked for, except any that an order of spins or orbitals brings, so the crystal may be unstable against one.", "The values with spin–orbit coupling rest on a further run, with no atom moved. All the others leave it out. In our tests on six compounds, our DFT code and VASP differed by 0.01 eV per atom on average in the coupling's effect on the formation energy.", "The hull is built from a list of measured and predicted phases of these elements, in the same method. Most of those were relaxed by a learned potential and then loosely by DFT, which in a few left the potential's cell as it was.", "In our tests the cohesive energies of 22 transition metals missed by 0.4 eV per atom on average, and a compound carries its elements' errors in proportion.", "Without spin–orbit coupling, which lowers free atoms of Tl, Pb, Bi and Po, the cohesive energy is too high.", "The formation energy is relative to bcc Rb, hcp Tl, hcp Sc (ferromagnetic in r²SCAN+rVV10, unlike the real metal; the moments lower that metal by about 40 meV per Sc atom) and solid Br₂.", "The gap of a halide in r²SCAN+rVV10 is typically 25 to 35% too narrow, by our tests.", "With spin–orbit coupling a gap in r²SCAN+rVV10 is usually too narrow, so it needn't be nearer the real one than the gap without."], "caution": "Some of these results are doubtful; see the notes after them.", "structure": {"cell": {"a": 8.267, "c": 18.096}, "sites": [["Rb", "6c", 0, 0, 0.2545], ["Tl", "3a", 0, 0, 0], ["Sc", "3b", 0, 0, 0.5], ["Br", "18f", 0.0474, 0.4353, 0.2503]], "relaxed_in": "r²SCAN+rVV10", "before_relaxation": {"source": "a calculated one from the Open Quantum Materials Database", "space_group": "R-3", "cell": {"a": 8.328, "c": 18.746}, "sites": [["Rb", "6c", 0, 0, 0.2547], ["Tl", "3a", 0, 0, 0], ["Sc", "3b", 0, 0, 0.5], ["Br", "18f", 0.0462, 0.439, 0.2481]]}}, "values": {"formation_energy_eV_per_atom": -1.777, "energy_above_hull_meV_per_atom": 34, "cohesive_energy_eV_per_atom": 3.49, "band_gap_eV": 3.21, "gap_is_direct": false, "least_direct_gap_eV": 3.23, "density_g_per_cm3": 4.19, "volume_Å3_per_atom": 35.7, "magnetic_order": "none", "formation_energy_with_spin_orbit_eV_per_atom": -1.757, "band_gap_with_spin_orbit_eV": 3.11, "least_direct_gap_with_spin_orbit_eV": 3.13, "dimensions_of_bonding": 3, "is_polar": false, "nearest_neighbours_Å": {"Sc–Br": 2.65, "Tl–Br": 3.2, "Rb–Br": 3.42}, "neighbours": {"Rb": "9 Br (3 at 3.42, 3 at 3.65 and 3 at 4.19 Å) [3 more Br at 4.88 Å]", "Tl": "6 Br at 3.20 Å [TlBr₆ octahedron, angles 80 to 100°]", "Sc": "6 Br at 2.65 Å [ScBr₆ octahedron]", "Br": "1 Sc at 2.65 Å, 1 Tl at 3.20 Å and 3 Rb (1 at 3.42, 1 at 3.65 and 1 at 4.19 Å)"}, "lowest_mixture_of_other_formulas": [{"formula": "Rb3ScBr6", "space_group": "Pnma", "share_of_atoms": 0.667, "formation_energy_eV_per_atom": -2.027, "structure_is_by_analogy": true}, {"formula": "Tl3ScBr6", "space_group": "P4_2/m", "share_of_atoms": 0.333, "formation_energy_eV_per_atom": -1.377, "structure_is_by_analogy": true}], "energy_above_that_mixture_meV_per_atom": 34}, "notes_on_the_results": {"notes": ["Through its 6 Br, Tl shares corners with 6 Sc. Through its 6 Br, Sc shares corners with 6 Tl. That count leaves out Rb.", "Another structure of this formula, one from Alexandria in space group P2_1/c, lies 13 meV per atom below the crystal. That structure has a formation energy of −1.790 eV per atom and 35.1 Å³ per atom, and is listed with 20 atoms in its primitive cell. On its own mesh of k-points, that structure's gap is 3.2 eV in r²SCAN+rVV10.", "No moments survive from a start with parallel spins.", "The band gap is indirect, from the zone-boundary point k = (0.5, 0, 0.5) to the zone-boundary point k = (0, 0, 1.5). The least direct gap lies at the zone-boundary point k = (0.5, 0, 0.5). Here k is in the reciprocal axes of the conventional cell."], "on_the_method": {"known_error": "On compounds with a large volume per atom in our tests, it missed measured formation enthalpies by 0.06 eV per atom and volumes by 1.7% on average. Its competing phases and elements may have used any of our builds. Put on one zero, their energies agreed within 0.13 meV per atom in nine of ten, but about one magnetic run in fifty ended in another state."}}, "run_times": {"relaxation_and_ground_state": ["The learned potential PET-MAD, first guess at the structure, which DFT may not use (10 atoms): 8 s on 4 vCPUs (Intel Xeon).", "Our DFT code, r²SCAN+rVV10 single point, 2 runs (10 atoms, 3×3×3 k-mesh): 9 s and 21 s (spin-polarised) on 4 vCPUs (Intel Xeon).", "Our DFT code, r²SCAN+rVV10 relaxation (10 atoms, 3×3×3 k-mesh, 6 steps): 15 s on 4 vCPUs (Intel Xeon).", "Our DFT code, r²SCAN+rVV10 relaxation (10 atoms, 5×5×5 k-mesh, 2 steps): 6 s on 16 vCPUs (Intel Xeon).", "Our DFT code, r²SCAN+rVV10 single point with band energies, 2 runs (10 atoms, 3×3×3 k-mesh, bands at 48 k-points): 8 s each on 16 vCPUs (Intel Xeon).", "Our DFT code, r²SCAN+rVV10 single point with band energies (10 atoms, 3×3×3 k-mesh, bands at 15 k-points): 14 s on 4 vCPUs (Intel Xeon).", "Our DFT code, r²SCAN+rVV10+SOC single point with band energies, 2 runs (10 atoms, 3×3×3 k-mesh): 7 s (bands at 8 k-points) and 14 s (with a search for the band edges over many further k-points) on 16 vCPUs (Intel Xeon).", "Together these used 16 vCPU-minutes."]}}